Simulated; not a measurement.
{"material": "Pmc2₁ ScAlN₂(110) on Fm-3m Pt(110)", "what": "A dielectric film's permittivity, and the inverse capacitance of its ideal interface, calculated in r²SCAN+rVV10", "check_against_measurements": "The interface capacitance from this method failed its check against measurements, so it is only an ideal, abrupt interface's and shouldn't be taken for a real device's. On six measured capacitors it did worse than guessing, being about 60 m²/F too low for two of amorphous Al₂O₃, for which sapphire stood in, and from 7 too low to 9 too high for the others. The permittivities were far better than guessing, but also missed the bars that were set beforehand: the static one through a few crystals with soft modes, and the electronic one narrowly.", "cell": {"method": "Both lattices are from r²SCAN+rVV10 in VASP, and the electrode is strained to fit the film. This is the pair's smallest fit, whose faces needn't be those that would grow. The learned potential PET-MAD, with D3's dispersion, relaxed 32 placings and chose the endings and how the two lie. r²SCAN+rVV10 in our DFT code then relaxed the stack to 0.01 eV/Å, within any symmetry that it nearly had, and with the electrode's last 3 Å held where that potential left it. The DFT runs have no spin. It wasn't searched for unstable modes, and nothing tests whether the two would react.", "film": {"bulk_lattice_lengths_A": [3.322, 5.916, 4.934], "atoms": 64, "thickness_between_outer_atoms_A": 21.4, "plane_at_the_interface_before_relaxing": "2 N and 1 Al and 1 Sc"}, "electrode": {"bulk_lattice_lengths_A": [3.935, 3.935, 3.935], "atoms": 21, "thickness_between_outer_atoms_A": 8.1, "plane_at_the_interface_before_relaxing": "3 Pt", "strain_in_the_plane": "+2.4% and −0.5%"}, "shortest_distance_across": "2.09 Å, from the electrode's Pt to the film's N"}, "warnings": ["The film is one ordered cell that stands in for an alloy, and its face is named on that cell's axes."], "definitions": "The permittivity is along the film's normal. For a film of thickness t, 1/C per area is t/(ε ε₀) plus this one interface's inverse capacitance, and a capacitor's other interface adds its own. t counts from where the film would begin if all its atoms had the density of its middle, and each Å by which that plane is moved into the film adds 11.29/ε m²/F. A negative value only means that the film acts thinner than t. The added oxide thickness is the same quantity in Å of SiO₂. The electrode's imperfect screening is included. A small part of that, the Fermi level's rise within its bands, was worked out from its levels outside the program. Here t counts from 0.86 Å above the electrode's highest atom. Our DFT code's own output counts t from the input's dielectric_boundary, midway between the two sides, and lacks that small part, so it prints another value.", "with_relaxed_ions": {"method": "r²SCAN+rVV10, on 5×4 k-points with 0.15 eV of Gaussian smearing. A charged sheet over the film draws in 3×10¹² electrons per cm², and the values come from a straight line through the potential's change in the film. The ions relax in its field, at 0 K, with the film free along its normal and in shear but clamped in its plane. Constant forces cancel those that the first relaxation left.", "program": "Our DFT code (PAW, 500 eV)", "known_error": "The permittivity was a median of 4% from measurements at room temperature, on 39 crystals, but four of the five measured above 30 came out 18 to 110% too high. The inverse capacitance failed its check, and in trials on about 40 stacks a thicker film, a tighter relaxation or an electrode's finer k-mesh moved it by up to 0.8 m²/F, but for one that then fell into another structure.", "errors_from_the_lines_bend_and_any_leak_alone": {"permittivity": 0.04, "inverse_capacitance_m2_per_F": 0.05}, "static_permittivity": 10.3, "inverse_interface_capacitance_m2_per_F": -0.6, "added_oxide_thickness_A": -0.2}, "with_frozen_ions": {"method": "r²SCAN+rVV10, on 5×4 k-points with 0.15 eV of Gaussian smearing. A charged sheet over the film draws in 3×10¹² electrons per cm², and the values come from a straight line through the potential's change in the film. The ions are frozen.", "program": "Our DFT code (PAW, 500 eV)", "known_error": "The permittivity was 5% too high on average, against 36 measured crystals. This inverse capacitance wasn't compared with measurements. A k-mesh twice as fine moved it by up to 0.3 m²/F on ten electrodes. VASP repeated it within 0.5 on five of the six stacks that had a value in both codes.", "errors_from_the_lines_bend_and_any_leak_alone": {"permittivity": 0.005, "inverse_capacitance_m2_per_F": 0.02}, "electronic_permittivity": 5.37, "inverse_interface_capacitance_m2_per_F": -1.4, "added_oxide_thickness_A": -0.5}, "bulk_crystal": {"method": "The dielectric response of the film's bulk crystal in r²SCAN+rVV10, along the film's normal, at 0 K and in a fixed cell", "program": "our DFT code", "known_error": "Against measurements, the electronic value was 5% too high on average (41 crystals). The static one was a median of 5% off (43), but up to 60% too high where a mode is soft, and over three times too high in rutile.", "pressure_at_this_lattice_GPa": -0.7, "static_permittivity": 10.3, "electronic_permittivity": 5.37}, "structure": {"about": "As relaxed above. The first 64 atoms are the film's.", "cell_in_the_plane_A": [[4.934, 0.0], [0.0, 6.784]], "symbols": "N Sc Al N N Al Sc N N Sc Al N N Al Sc N N Sc Al N N Al Sc N N Sc Al N N Al Sc N N Sc Al N N Al Sc N N Sc Al N N Al Sc N N Sc Al N N Al Sc N N Sc Al N N Al Sc N Pt Pt Pt Pt Pt Pt Pt Pt Pt Pt Pt Pt Pt Pt Pt Pt Pt Pt Pt Pt Pt", "positions_A": "4.46 3.10 36.99; 2.50 3.04 37.17; 2.64 6.37 36.69; 4.38 6.27 37.04; 1.91 4.77 36.24; 0.01 4.72 36.20; 4.90 1.25 36.18; 2.13 1.26 36.08; 4.58 4.74 34.24; 2.43 4.64 34.22; 2.54 1.23 34.16; 4.41 1.11 34.15; 1.95 6.44 33.35; 0.06 6.35 33.28; 4.90 2.87 33.25; 2.13 2.83 33.19; 4.60 6.37 31.37; 2.44 6.32 31.36; 2.54 2.85 31.29; 4.42 2.75 31.25; 1.95 1.30 30.44; 0.07 1.20 30.38; 4.91 4.51 30.35; 2.13 4.48 30.32; 4.60 1.21 28.48; 2.44 1.17 28.46; 2.54 4.48 28.42; 4.42 4.38 28.37; 1.95 2.94 27.55; 0.07 2.84 27.50; 4.91 6.14 27.46; 2.13 6.10 27.43; 4.60 2.85 25.59; 2.44 2.81 25.57; 2.54 6.11 25.53; 4.42 6.02 25.48; 1.95 4.57 24.65; 0.07 4.47 24.60; 4.91 1.00 24.57; 2.13 0.96 24.55; 4.60 4.48 22.70; 2.44 4.45 22.67; 2.54 0.97 22.65; 4.42 0.87 22.60; 1.95 6.21 21.76; 0.07 6.11 21.73; 4.91 2.63 21.68; 2.13 2.58 21.66; 4.60 6.13 19.84; 2.44 6.11 19.77; 2.53 2.60 19.76; 4.41 2.51 19.70; 1.95 1.08 18.83; 0.07 0.95 18.85; 4.90 4.30 18.82; 2.11 4.22 18.82; 4.57 0.92 16.98; 2.41 0.99 16.79; 2.50 4.26 16.93; 4.36 4.17 16.84; 1.84 2.81 15.95; 0.00 2.57 16.14; 4.90 5.90 15.80; 2.05 5.87 16.11; 1.05 3.53 6.00; 1.87 1.27 7.12; 4.34 1.27 8.65; 1.88 1.27 9.97; 4.34 1.27 11.30; 1.83 1.23 12.76; 4.27 1.28 13.98; 2.70 5.79 6.00; 3.52 3.53 7.12; 1.05 3.53 8.65; 3.50 3.55 9.98; 1.05 3.54 11.39; 3.56 3.54 12.79; 1.16 3.46 14.06; 4.34 1.27 6.00; 0.23 5.79 7.12; 2.69 5.79 8.65; 0.24 5.79 10.00; 2.68 5.79 11.41; 0.16 5.77 12.85; 2.62 5.78 14.10"}, "run_times": ["structure search with the learned potential PET-MAD and D3 (85 atoms): 256 s on 16 vCPUs (AMD EPYC).", "r²SCAN+rVV10 relaxation of the stack in our DFT code (85 atoms): 197 s on 16 vCPUs (AMD EPYC).", "r²SCAN+rVV10 gating of the stack with frozen ions in our DFT code (85 atoms): 326 s on 16 vCPUs (AMD EPYC).", "r²SCAN+rVV10 gating of the stack with relaxed ions in our DFT code (85 atoms): 816 s on 32 vCPUs (AMD EPYC).", "r²SCAN+rVV10 dielectric response of the bulk crystal in our DFT code (8 atoms): 21 s on 16 vCPUs (AMD EPYC)."]}